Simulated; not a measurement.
{"film": "amorphous Al–Sn–Zn oxide (Al:Sn:Zn = 1:2:4)", "defect": "one added H", "series": "Added H atoms in amorphous Al–Sn–Zn oxide (Al:Sn:Zn = 1:2:4), from site to site", "method": "Plane-wave PAW DFT in our DFT code, at the one k-point (¼, ¼, ¼) and at the film's own fixed lattice. r²SCAN found the structures, with the middle of a smooth cutoff at 330 eV in the searches and then at 540 eV. HSE06, DD-PBE0 and HISS are single points at those structures, at 510 eV. DD-PBE0 has 1/ε∞ = 0.287 of exact exchange, by the film's calculated ε∞, and HISS is a double range-separated hybrid. An even number of electrons was relaxed without spin, and then tested for a lower magnetic state in r²SCAN, but in the hybrids only at saddles with a narrow gap. \"HSE06, relaxed\" is no single point, but has each structure converged again in HSE06. At each charge DFT relaxed starting structures about the site, and for a full shell that stayed there a learned potential proposed more. The lowest form at the site was taken, which needn't be the lowest in the cell. Where hops were searched, it then settled, step by step, into any lower minimum that it reaches with its electrons kept, either over less than 0.2 eV or, if that minimum is no hop away, by a way no higher than its lowest hop. Values are for the settled form unless they say otherwise. H was searched throughout one sphere, of radius 3.5 Å about an O, so its forms lie at different places. At +1 it's a hydroxyl. At −1 it was searched as H⁻ on metal, and separately as a hydroxyl beside two electrons that metals trap within 4.2 Å of the H, and a level takes the lower of those in each method unless it says otherwise. That second search mostly began by drawing two metals together as the O between them made way, or by making room for a lone pair on any Sn, Sb or Ge. It had no learned potential, hops or settling, so how fast its form arises is unknown, and charge 0 wasn't started from it. A formation energy has the Fermi level at the conduction edge, counts O from ½O₂ and H from ½H₂ at rest, and has Kumagai and Oba's correction for a charge's images. A level (q/q′) is the Fermi level at which those charges tie. Levels are counted from the same method's conduction edge in the perfect cell, with its atoms at rest, so a negative one is in the gap and a positive one in the band. That edge is at Γ, from a 2×2×2 mesh. Electrons that spread over more than a quarter of the atoms are the band's, and give no value. Atoms' shares and charges, lengths and harmonic wavenumbers are r²SCAN's. A free energy adds the ideal gas and three modes for each atom that comes or goes, and no other change in the film's vibrations or edges. To see whether the glass itself had relaxed, each full shell's form was undone, with any missing O put back in the best of up to 25 holes. A form one hop away wasn't, and may include such a gain. It's the end of one of the lowest few hops, and others may end lower. A metal counts as bonded to O and to H within 2.35 and 2.2 Å for Al, 2.6 and 2.35 Å for Sn and 2.5 and 2.25 Å for Zn. A bond to O is broken or made if it passes that by 0.15 Å on both sides. Coordinates are in Å from the O, the vacant site, the H or the middle of two H.", "film's_making": "The film is modelled by 6 cubic and periodic cells of 165 atoms, with no surface and no hydrogen of their own. They're fully oxidised (Al at +3, Sn at +4, Zn at +2), so no cation dopes them, and they have no carriers. A learned potential cooled each from a melt, at 30 K/ps from 1,900 to 700 K, at no pressure. Its cations began mixed at random, and cells so small can't show whether they would separate. r²SCAN relaxed the cells to zero pressure, though a cube keeps a shear stress, mostly of 1 to 2 GPa, and aged them: it put a vacancy (neutral, and +2) or a proton at each O, or a hydride beside each metal atom, relaxed, undid that and relaxed again, and kept forms that were over 0.04 eV lower with no O–O or metal–metal bond. A wider search can still find lower ones. A sputtered or ALD film isn't made so, and its structure may differ.", "known_errors": "A random sample of defects was repeated, across some tens of amorphous oxides of In or Sn with various other cations. At the same structures, 34 r²SCAN levels differed in VASP by 0.03 eV, and 70 formation energies by 0.05 (root mean squares; 2 and 4% of the gap). From each method's conduction edge, 136 levels lay on average 0.53 eV higher in r²SCAN than in the RPA with G₀W₀'s edge, and 0.38 higher in HSE06 (20 and 14% of G₀W₀'s gap). DD-PBE0's and HISS's differed from the RPA's by 2 and 4% of it (root mean squares), though their gaps are 19 and 23% wider. None of those was a one-electron level, or that of a hydroxyl's own search. At 16 sites in ten oxides with other cations than In, Ga and Zn, about 50% more starts were added to r²SCAN's search for a hydroxyl at −1. Fourteen kept their energy within 0.05 eV. One came out 0.09 eV higher, and one 0.74 lower, which lowers its level by about a third of r²SCAN's gap. The following tests are of the same methods in amorphous In–Ga–Zn oxides. At 34 sites r²SCAN's search was repeated with twice the effort and another seed. Of their 60 forms, 49 kept their energy within 0.05 eV. Seven came out lower, by up to 0.4 eV (about 30% of r²SCAN's gap), and four higher, by up to 0.75. Forms in five compositions were relaxed again in cells eight times as large, in r²SCAN at the lower cutoff and with no new search. Some bare vacancies then gave their electrons to the band, and fell by 0.4 to 1.5 eV (30% of r²SCAN's gap or more), so the small cell can hold forms that a film wouldn't. They were all three neutral ones whose filled level lay within 0.3 eV of the conduction edge, three of 13 from there to 0.7, and seven of nine at +1 within 0.6, but none of 13 deeper forms. With electrons kept at the defect, 39 levels moved by 0.05 eV (root mean square; 4% of that gap), and 81 formation energies by 0.06, but 20 others, in which more than five atoms move over 0.5 Å, by 0.18 (15%). Those tests were made before the hydroxyl was searched at −1. With about twice the starts its energy stayed within 0.05 eV at 17 of 24 sites, fell at six, by up to 0.3 eV (about 25% of r²SCAN's gap), and rose at one, by 0.4. A site then also starts from the whole cell's other minima, which lowered about one in eight, by a median of 0.3 eV and up to 1.2. Others may be missed by as much. In cells eight times as large, 20 forms with two electrons trapped beside one H were relaxed again too. Five of the nine whose filled level lay over r²SCAN's conduction edge or within 0.3 eV of it gave them to the band, but none of 11 deeper ones. With their electrons kept, their levels moved by 0.05 eV (root mean square; 3% of r²SCAN's gap). With the hydroxyl, 13 r²SCAN levels differed in VASP by 0.02 eV (2% of the gap), and 11 lay on average 0.57 eV over the RPA's, HSE06's 0.36 over, DD-PBE0's 0.04 under and HISS's 0.06 over (19, 12, 1 and 2% of G₀W₀'s gap). The correction for images puts its whole charge at the H, which by a model of two point charges lowers its level by about 0.02 eV.", "lab_check": "Nothing that this method gives for defects in this film has been checked against measurements. Against six measured amorphous oxides with Sn or Mg, HSE06's gaps were on average 31% too narrow, and HISS's and DD-PBE0's 12 and 15% off (root mean squares). What follows is of the same method in oxides of In, Ga and Zn alone. We found no measured thermodynamic level or formation energy of this defect in an amorphous film, so those and their trends with composition are unchecked. r²SCAN and HSE06 make H a shallow donor in crystalline ZnO, In₂O₃ and β-Ga₂O₃, as H or muonium is observed to be, while DD-PBE0 and HISS put its (+1/−1) level 0.3 eV under β-Ga₂O₃'s conduction edge. In dense amorphous InGaZnO₄ each method makes the lowest H⁺ stabler than the lowest H⁻ up to the conduction edge, in all eight cells, and in HSE06 no neutral atom was stable at any of 58 sites, as measured carriers and muons imply. A hydroxyl beside two trapped electrons, which was searched after that check, is stabler than the cell's lowest H⁺ at the edge in one of them in DD-PBE0 and HISS, and in none in r²SCAN or HSE06. With no bar set, H⁻'s filled level there (at the 50 or so sites where it stood out from the valence band) was on average 27% shallower in HSE06 than a measured state that grows with H but may be OH's, and 3 to 6% deeper in HISS and DD-PBE0. Five of hydrogen's harmonic wavenumbers in crystalline ZnO and In₂O₃ were 5.3% from measured ones in r²SCAN (root mean square, with the stretches' anharmonicity taken out), which just misses our bar of 5%. HSE06's gap of amorphous InGaZnO₄ is 21% under measured ones, and DD-PBE0's and HISS's are 8 to 9% over.", "cell": {"atoms": "Al10 Sn20 Zn40 O95", "side_Å": 12.66, "film's_density_g/cm³": 5.56}, "site": "cell 5, site 86, an O that was chosen at random, apart from its cell's others", "cell's_gap_eV": {"r²SCAN": 1.45, "HSE06": 2.59, "DD-PBE0": 3.66, "HISS": 3.51, "HSE06, relaxed": 2.63}, "calculated_static_permittivity_in_the_correction": 12.4, "charges": [{"charge": "+1", "starting_structures": "57, of which 10 went to another place or bonding", "hydrogen_is": "a hydroxyl", "hydrogen": [{"nearest_O_Å": 0.99, "next_O_Å": 1.75, "between_those_O_Å": 2.7, "nearest_O's_metals": "Zn at 2.02 Å (4 O), Zn at 2.06 Å (4 O), Sn at 2.39 Å (6 O)", "Bader_charge_e": 0.61}], "from_the_chosen_site_Å": 3.41, "film's_change": {"furthest_move": "O by 0.73 Å", "move_over_0.5_Å": "1 O and 1 Zn", "bonds_broken": "2 Zn–O", "bonds_made": "1 Sn–O and 2 Zn–O"}, "atoms_within_3.5_Å_xyz": "H 0.00 0.00 0.00; O -0.86 0.12 0.48; O 1.18 0.11 -1.29; Zn -0.49 1.95 1.27; Al 0.25 -1.01 -2.26; Zn 2.34 -1.23 -0.36; Zn -1.25 -0.92 2.22; Sn -2.41 0.78 -1.21; O 0.49 -2.47 -1.24; O -1.51 -0.65 -2.37; O 1.57 -2.13 1.43; O 1.26 2.64 1.02; O -2.03 2.40 -0.01; O -1.46 -2.71 1.31; Zn 1.88 1.64 -2.27; Sn 0.31 -3.42 0.56", "H's_wavenumbers_cm⁻¹": [3230, 1069, 920], "formation_energy_eV": {"r²SCAN": -0.67, "HSE06": -0.43, "DD-PBE0": 0.03, "HISS": 0.04, "HSE06, relaxed": -0.4}, "of_which_the_images'_correction_in_r²SCAN_eV": 0.13, "to_add_for_a_free_energy_eV": {"for its H, against 0.05 bar of H₂": {"100 °C": 0.44}}}, {"charge": "0", "searched_without": "any start from the hydroxyl beside trapped electrons, which with one electron may be a form too, and the lowest", "starting_structures": "2, of which 2 gave electrons to the conduction band", "no_form": "r²SCAN found none here, and the hybrids weren't tried."}, {"charge": "−1", "searched_as": "H⁻ on metal", "starting_structures": "45, of which 9 went to another place or bonding and 3 gave electrons to the conduction band", "hydrogen_is": "H on metal", "hydrogen": [{"nearest_O_Å": 2.331, "its_metals": "Zn at 1.59 Å (3 O), Sn at 1.90 Å (5 O)", "Bader_charge_e": -0.42}], "from_the_chosen_site_Å": 2.93, "film's_change": {"furthest_move": "Zn by 1.10 Å", "move_over_0.5_Å": "2 Zn and 3 O", "bonds_broken": "4 Zn–O", "bonds_made": "5 Zn–O"}, "atoms_within_3.5_Å_xyz": "H 0.00 0.00 0.00; Zn 1.52 -0.29 -0.40; Sn -1.10 -0.65 1.41; O -1.13 1.31 -1.56; O -0.70 1.17 2.09; O 0.35 -1.96 1.63; O -1.44 -1.89 -1.32; O -2.78 -0.05 0.49; O 1.37 -1.70 -1.83; O 2.22 1.22 -1.50; Sn -2.55 -0.08 -1.51; O 2.79 -0.63 1.07; Zn 0.47 1.59 -2.58; Al 0.03 -2.82 -1.54; Al 1.81 -1.39 2.38; Zn -1.11 3.13 -0.74", "H's_wavenumbers_cm⁻¹": [1762, 1043, 590], "highest_filled_Kohn–Sham_level_with_over_8%_on_H,_where_near_or_over_the_valence_edge_eV": {"HSE06": -2.2, "DD-PBE0": -3.25, "HISS": -3.07, "HSE06, relaxed": -2.32}, "formation_energy_eV": {"r²SCAN": 1.4, "HSE06": 1.28, "DD-PBE0": 0.82, "HISS": 0.91, "HSE06, relaxed": 1.21}, "of_which_the_images'_correction_in_r²SCAN_eV": 0.12, "a_lower_form_one_hop_away": {"hop": "from H on metal to a hydroxyl", "barrier_in_r²SCAN_eV": 0.86, "formation_energy_eV": {"r²SCAN": 0.79, "HSE06": 0.63, "DD-PBE0": 0.21, "HISS": 0.43, "HSE06, relaxed": 0.58}}, "to_add_for_a_free_energy_eV": {"for its H, against 0.05 bar of H₂": {"100 °C": 0.33}}}, {"charge": "−1", "searched_as": "a hydroxyl beside two trapped electrons", "starting_structures": "103, of which 33 gave electrons to the conduction band, 19 went to another place or bonding and 4 trapped their charge elsewhere in the film", "hydrogen_is": "a hydroxyl", "hydrogen": [{"nearest_O_Å": 0.983, "next_O_Å": 1.66, "between_those_O_Å": 2.61, "nearest_O's_metals": "Al at 1.92 Å (5 O), Zn at 1.97 Å (4 O)", "Bader_charge_e": 0.6}], "trapped_electrons": {"of_the_highest_filled_level": "Sn with 3 O has 25% (and gains 1.05 e), Zn with 3 O has 6% (and gains 0.10 e)", "closest_of_those_metals": "Sn–Zn at 2.79 Å, against 3.39 in the perfect film"}, "from_the_chosen_site_Å": 3.39, "film's_change": {"furthest_move": "O by 2.71 Å", "move_over_0.5_Å": "3 O, 2 Zn and 1 Sn", "bonds_broken": "2 Sn–O and 4 Zn–O", "bonds_made": "1 Al–O and 4 Zn–O"}, "atoms_within_3.5_Å_xyz": "H 0.00 0.00 0.00; O 0.58 -0.38 0.70; O -0.54 0.88 -1.30; Zn 1.25 0.37 -2.00; Al 2.04 0.85 0.93; Zn -0.68 -0.91 2.12; O 0.81 2.17 0.96; Sn -0.65 2.67 -0.35; O 2.75 0.53 -0.72; Zn -2.21 0.39 -2.21; O 1.11 -1.51 -2.83; Sn -2.24 -2.57 0.34; O -2.39 0.01 2.47; Zn 0.36 -2.98 -1.77; O -2.33 2.45 0.87", "H's_wavenumbers_cm⁻¹": [3291, 1184, 902], "trapped_electrons'_Kohn–Sham_level_eV": {"r²SCAN": -1.04, "HSE06": -1.81, "DD-PBE0": -2.78, "HISS": -2.45, "HSE06, relaxed": -1.85}, "formation_energy_eV": {"r²SCAN": 0.34, "HSE06": 0.14, "DD-PBE0": -0.27, "HISS": -0.05, "HSE06, relaxed": 0.1}, "of_which_the_images'_correction_in_r²SCAN_eV": 0.08, "relaxed_at_+1,_in_r²SCAN_at_the_lower_cutoff": {"over_the_form_given_at_+1_eV": 1.27, "film's_furthest_atom_from_its_first_place_Å": 2.73}}], "level_(+1/−1)_from_the_conduction_edge_eV": {"r²SCAN": 0.5, "HSE06": 0.28, "DD-PBE0": -0.15, "HISS": -0.05, "HSE06, relaxed": 0.25}, "that_level_with_each_form_at_−1_eV": {"searched as H⁻ on metal": {"r²SCAN": 1.03, "HSE06": 0.86, "DD-PBE0": 0.4, "HISS": 0.43, "HSE06, relaxed": 0.81}, "searched as a hydroxyl beside two trapped electrons": {"r²SCAN": 0.5, "HSE06": 0.28, "DD-PBE0": -0.15, "HISS": -0.05, "HSE06, relaxed": 0.25}}, "that_level_with_the_lower_forms_one_hop_away_eV": {"r²SCAN": 0.5, "HSE06": 0.28, "DD-PBE0": -0.15, "HISS": -0.05, "HSE06, relaxed": 0.25}, "stable_charge_at_the_conduction_edge,_before_any_hop": {"r²SCAN": "+1", "HSE06": "+1", "DD-PBE0": "−1", "HISS": "−1", "HSE06, relaxed": "+1"}, "those_methods_agree_on_it": false, "notes": ["In the first form at −1, the film doesn't go back once the defect is undone, but in r²SCAN stays 0.16 eV over where it began.", "In the second form at −1, the film doesn't go back once the defect is undone, but in r²SCAN stays 2.22 eV over where it began."], "note_on_the_runs": "A run of rough relaxations has up to four, with the time of all and the steps of the longest.", "run_times": ["rough r²SCAN relaxations of a search, in our DFT code, 61 runs (165 to 166 atoms): 94 to 2,510 s each on 4 vCPUs (AMD EPYC, Intel Xeon).", "relaxations with a learned potential, and not DFT, 2 runs (166 atoms): 3 to 5 s each on one shared H100.", "r²SCAN relaxation and single point, in our DFT code, 7 runs (165 to 166 atoms): 206 to 330 s each on 8 vCPUs (AMD EPYC, Intel Xeon).", "single points in HSE06, DD-PBE0, HISS, with the search for lower states, in our DFT code, 4 runs (165 to 166 atoms): 40 to 51 s each on one H100.", "HSE06 relaxation and single point, in our DFT code, 4 runs (165 to 166 atoms): 22 to 32 s each on one H100.", "r²SCAN force constants by finite differences, in our DFT code, 3 runs (166 atoms): 217 to 739 s each on 8 vCPUs (AMD EPYC, Intel Xeon).", "the molecule H₂ in each method, in our DFT code (2 atoms): 43 s on one H200.", "single points in r²SCAN, HSE06, DD-PBE0, HISS, with the search for lower states, in our DFT code (165 atoms): 123 s on one H100.", "single points in HSE06, with the search for lower states, in our DFT code (165 atoms): 40 s on one H100."]}